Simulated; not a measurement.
{"formula": "ZnSnP14", "space_group": "Pnma", "property": "point defect", "of": {"defect": "Se on P's site", "site": ["P", "8d", 0.1434, 0.0523, 0.1242]}, "method": {"name": "DD-RSH-CAM supercell at one k-point, with the atoms held where r²SCAN left them after a search in PBEsol, and corrected for its size", "program": "VASP 6.6.1, with our DFT code for the band gap and the permittivities, and pydefect 0.10.1 for the correction", "known_error": "Seventeen donors' levels were 0.19 eV from measured ones on average, but the six deeper than 0.1 eV were 0.4 off and the worst 1.7."}, "notes": ["VASP then ran DD-RSH-CAM on three of the defect's structures and on the perfect cell, with the atoms held. Those are the states that were stable in r²SCAN or might become so, and the hybrid hasn't tested any other charge. The valence-band top is the perfect cell's highest level, moved by r²SCAN's step from its k-point to the true top, and the gap of 1.9 eV is DD-RSH-CAM's by our DFT code. These values leave out spin–orbit coupling, which hardly changes the ground state's gap. DD-RSH-CAM's share of exact exchange falls from 100% at short range to 10% at long range, which is the inverse of the crystal's electronic permittivity, and is half way between at 0.4 Å.", "Only the nearest neighbours are listed, so longer bonds may be left out.", "The remaining notes are on the crystal's structure and ground state.", "The gap in r²SCAN is typically 20 to 30% too narrow, by our tests."], "structure": {"cell": {"a": 12.928, "b": 9.809, "c": 10.717}, "sites": [["Zn", "4c", 0.1728, 0.25, -0.0061], ["Sn", "4c", 0.3252, 0.25, 0.5936], ["P", "4c", 0.0262, 0.25, 0.8453], ["P", "4c", 0.0951, 0.25, 0.3946], ["P", "4c", 0.3168, 0.25, 0.8468], ["P", "4c", 0.4516, 0.25, 0.2228], ["P", "8d", 0.0239, 0.5776, 0.8521], ["P", "8d", 0.0573, 0.0825, 0.7135], ["P", "8d", 0.0874, 0.5773, 0.4101], ["P", "8d", 0.1434, 0.0523, 0.1242], ["P", "8d", 0.1869, 0.0785, 0.3204]], "relaxed_in": "r²SCAN", "starting_structure": "a calculated one from the Materials Project"}, "values": {"host_band_gap_eV": 1.88, "stable_charges": [1, -1], "further_charges_may_be_stable": true, "transition_levels": [{"charges": "+1/-1", "above_valence_band_eV": 1.42, "below_conduction_band_eV": 0.46}]}, "ground_state": {"method": "r²SCAN", "program": "our DFT code", "energy_above_hull_meV_per_atom": 0, "magnetic_order": "none"}, "notes_on_the_results": {"notes": ["Charges from +1 to −1 were calculated, in a supercell of 64 atoms whose images lie 9.8 Å apart. There, at one mean-value k-point, away from Γ, VASP relaxed 14 defect structures with PBEsol, and then, with r²SCAN, the best at each charge that the defect held. A relaxation stops, often at its first step in the second functional, once it is predicted to gain under 4 meV more in the first or 8 meV in the second, and that gain is counted. One that runs out of steps may have up to 50 meV left. The size correction (after Kumagai and Oba) uses a static permittivity of 9 to 29 by axis. Of three sites it is on the one that is lowest at a charge of +1, by 0.25 and 0.74 eV in PBEsol. Its other charges were started only there, and on another site its levels may differ. Of the nine sites that P has, only three were calculated.", "As the Fermi level rises through the gap, the defect's charge goes from +1 to −1. (+1/−1) lies 1.42 eV above the valence-band top and 0.46 eV below the conduction-band bottom. It takes more than one electron at once, but there the charge 0 lies 0.06 eV higher, so near that a negative U isn't shown.", "Counting from the valence-band top, the study from r²SCAN's energies, in HSE06's gap of 1.9 eV, has (+1/0) at 1.33 eV; (0/−1) at 1.38 eV. That puts (+1/0) 0.56 eV and (0/−1) 0.51 eV below HSE06's conduction-band bottom.", "At a charge of +1, it has 2 P at 2.31 Å and 1 Zn at 2.64 Å, where P had 2 P at 2.19 Å and 1 Zn at 2.42 Å. At a charge of −1, it has 1 P at 2.33 Å and 1 Zn at 2.44 Å, where P had 2 P at 2.19 Å and 1 Zn at 2.42 Å (of which 1 P is now 3.35 Å away), and lies 0.9 Å off the site."]}, "run_times": {"this_property": ["Our DFT code, r²SCAN DFPT permittivity and Born charges with their ground state (64 atoms, 24 k-points, further k-points of its own for the field's response): 3.5 min on 16 vCPUs (AMD EPYC).", "Our DFT code, RPA@r²SCAN dielectric matrix at one q-point with its ground state (64 atoms, 1 k-point, 5,669 empty bands, 100 eV screening cutoff): 26 min on 16 vCPUs (AMD EPYC).", "Our DFT code, DD-RSH-CAM single point (64 atoms, 4 k-points): 4.5 min on 32 vCPUs (AMD EPYC).", "Our DFT code, DD-RSH-CAM's screened stand-in single point with band energies (64 atoms, 4 k-points, bands at 1 k-point): 5.4 min on 32 vCPUs (AMD EPYC).", "Our DFT code, r²SCAN single point (64 atoms, 8 k-points): 13 s on 16 vCPUs (AMD EPYC).", "Our DFT code, HSE06 single point with band energies (64 atoms, 4 k-points, bands at 1 k-point): 4.7 min on 32 vCPUs (AMD EPYC).", "Our DFT code, r²SCAN single point with band energies (64 atoms, 3×3×3 k-mesh, bands at 4 k-points): 23 s on 16 vCPUs (AMD EPYC).", "Our DFT code, r²SCAN DFPT Γ-point phonons, permittivity and Born charges with their ground state (64 atoms, 24 k-points, further k-points of its own for the field's response): 15 min on 16 vCPUs (AMD EPYC).", "Our DFT code, r²SCAN DFPT Γ-point phonons with their ground state (64 atoms, 72 k-points): 50 min on 16 vCPUs (AMD EPYC).", "pydefect, finite-size charge corrections, 15 runs: 2 to 3 s each on 4 vCPUs (AMD EPYC), summing to 41 s.", "Its runs, timed or not, include those on the perfect crystal, and the semilocal search for the defect's structures."]}}